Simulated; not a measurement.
{"formula": "Cu2Al2Te3S", "space_group": "C2", "property": "point defect", "of": {"defect": "Al on Cu's site"}, "method": {"name": "r²SCAN+rVV10 supercell at one k-point, searched from several starting structures in PBEsol, corrected for its size, and set against HSE06's band edges", "program": "VASP 6.6.1, with our DFT code for the band edges and the permittivity, and pydefect 0.10.1 for the correction", "known_error": "This sort of defect wasn't checked systematically, but donors' levels deeper than 0.1 eV were 0.4 eV from measured ones on average, and anion vacancies' 0.6 eV; formation energies were 0.5 eV off for Schottky and Frenkel pairs, nearly all in halides, and a like calculation of neutral oxygen vacancies was 0.8 eV off."}, "notes": ["Charges from +2 to −4 were calculated, in a supercell of 48 atoms whose images lie 10.9 Å apart. There, at one mean-value k-point, away from Γ, VASP relaxed 24 defect structures with PBEsol, and then, with r²SCAN+rVV10, the best at each charge that the defect held. A relaxation stops, often at its first step in the second functional, once it is predicted to gain under 4 meV more in the first or 8 meV in the second, and that gain is counted. One that runs out of steps may have up to 50 meV left. The size correction (after Kumagai and Oba) uses a static permittivity of 9.6 to 10.1 by axis.", "This Al has its usual valence at a charge of +2, so at −2 the last electrons may be trapped on the host's atoms beside it. Only the nearest neighbours are listed, so longer bonds may be left out.", "The remaining notes are on the crystal's structure and ground state.", "r²SCAN+rVV10 puts Cu's and Ag's filled d levels too high, so such a compound's gap is typically 0.6 to 1.1 eV too narrow, and can close."], "caution": "Some of these results are doubtful; see the notes after them.", "structure": {"cell": {"a": 12.879, "b": 5.823, "c": 5.836, "beta": 116.21}, "sites": [["Cu", "4c", 0.1137, 0, 0.8369], ["Al", "4c", 0.1178, 0.4522, 0.387], ["Te", "2a", 0, 0.7277, 0], ["Te", "4c", 0.2496, 0.7212, 0.7611], ["S", "2b", 0, 0.229, 0.5]], "relaxed_in": "r²SCAN+rVV10", "starting_structure": "a calculated one from the Open Quantum Materials Database"}, "values": {"host_band_gap_eV": 2.06, "stable_charges": [2, 0, -2], "further_charges_may_be_stable": true, "transition_levels": [{"charges": "+2/0", "above_valence_band_eV": 1.22, "below_conduction_band_eV": 0.84}, {"charges": "0/-2", "above_valence_band_eV": 1.97, "below_conduction_band_eV": 0.09}], "formation_energy_with_fermi_level_at_valence_band_top_eV": {"+2": 0.29, "0": 2.73, "-1": 5.02, "-2": 6.67, "-3": 9.48}, "formation_energy_with_fermi_level_in_mid_gap_eV": 2.35, "growth_for_these_energies": {"favours_the_defect": "most", "chemical_potentials_from_elements_at_0_K_eV": {"Al": -1.2, "Cu": 0.0}, "in_equilibrium_with": ["the phases into which the crystal would decompose, in its place", "elemental Cu", "solid Cu₇Te₄ from OQMD", "solid CuAlTe₂ from the Materials Project"]}}, "ground_state": {"method": "r²SCAN+rVV10", "program": "our DFT code", "energy_above_hull_meV_per_atom": 33, "magnetic_order": "none"}, "notes_on_the_results": {"notes": ["Aligned by the mean electrostatic potential, HSE06's valence-band top lies 0.55 eV below r²SCAN+rVV10's, and its conduction-band bottom 0.09 eV above r²SCAN+rVV10's, whose gap is 1.42 eV with the supercell's settings. These values leave out spin–orbit coupling, which narrows the ground state's gap by 0.07 eV. Unless it is said below, a deep level stays put while those edges move, so its depth changes by that edge's shift.", "The level (+2/0) takes more than one electron at once, but there the charge +1 lies 0.08 eV higher with its electron self-trapped (and its self-interaction taken out), so near that a negative U isn't shown. The level (0/−2) takes more than one electron at once (negative U), and there the charge −1 lies 0.32 eV higher.", "At a charge of +2, it has 1 S at 2.34 Å and 3 Te at 2.61 Å, where Cu had 1 S at 2.29 Å and 3 Te at 2.56 to 2.61 Å. At a charge of 0, it has 1 S at 2.47 Å, 1 Al at 2.61 Å and 3 Te at 2.74 to 2.97 Å, where Cu had 1 S at 2.29 Å and 3 Te at 2.56 to 2.61 Å, and lies 0.7 Å off the site. At a charge of −2, it has 2 Al at 2.51 to 2.59 Å and 3 Te at 2.65 to 2.93 Å, where Cu had 1 S at 2.29 Å and 3 Te at 2.56 to 2.61 Å (of which 1 S is now 3.29 Å away), and lies 0.4 Å off the site, and one S atom has moved 1.2 Å away from the defect's site.", "These energies put the crystal 33 meV per atom above its competing phases of other formulas, so it is taken as level with them, which narrows the chemical potentials' range or fixes them.", "The following capture's numbers are only for information, and aren't settled, since one of its two states is never stable. At a charge of +1 the defect can capture a hole from the valence-band top, which frees 1.30 eV. The atoms then move, by 4.5 amu^½ Å in mass-weighted distance, and give 0.62 eV to phonons, so the emission peaks at 0.67 eV. Of that relaxation, 0.03 eV is the correction for the cell's size, mostly for the ions' polarisation beyond it. The motion and its forces are only those within the cell. By the forces that set off that motion, the phonons' mean energy is 26 meV, and so the Huang–Rhys factor is 24. That makes the band 0.30 eV wide at half its height in the cold, and 0.44 eV at 300 K. The two states' parabolas cross 0.18 eV up, which is the classical barrier to capture without light. Any error in HSE06's gap passes into these energies. This capture is at the level (+2/+1), 1.30 eV above the valence-band top and 0.76 eV below the conduction-band bottom. That isn't among the levels above, since the state at a charge of +1 misses being stable by 0.08 eV where it comes nearest. In that state the electron traps itself. 28% of its orbital is on one Al, with 14% on one Te and 14% on one S nearby. The Al's bond to S, of 2.34 Å, lengthens by 0.17 Å, and its 3 bonds to Te, of 2.61 Å, lengthen by 0.12 Å. The Al moves 0.24 Å relative to those neighbours.", "That near the conduction-band bottom, and at so high a charge, (0/−2) may not lie in the gap at all, given the error of the correction for the cell's size.", "With the Fermi level at the valence-band top, the formation energy is 1.59 eV at a charge of +1 and 12.18 eV at −4. By these runs those charges are never stable, and in a larger cell the defect may not keep −4."]}, "run_times": {"this_property": ["Our DFT code, r²SCAN single point, 2 runs (8 atoms): 8 s (48 k-points) and 55 s (200 k-points) on 4 vCPUs.", "Our DFT code, r²SCAN single point with band energies, 3 runs (8 atoms): from 7 s (48 k-points, bands at 20 k-points) to 31 s (48 k-points, bands at 106 k-points) on 4 vCPUs, summing to 51 s.", "Our DFT code, HSE06 single point with band energies (8 atoms, 75 k-points, bands at 3 k-points): 91 s on 16 vCPUs (AMD EPYC).", "Our DFT code, r²SCAN DFPT Γ-point phonons, permittivity and Born charges with their ground state (8 atoms, 128 k-points, further k-points of its own for the field's response): 1.9 min on 16 vCPUs (AMD EPYC).", "pydefect, finite-size charge corrections, 28 runs: 2 to 3 s each on 4 vCPUs, summing to 66 s.", "Its runs, timed or not, include those on the perfect crystal, and any on an element, but not those behind its hull of competing phases."]}}